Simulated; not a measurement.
{"formula": "Cu3PSe3S", "space_group": "Cm", "property": "point defect", "of": {"defect": "F on Se's site", "site": ["Se", "4b", 0.1388, 0.2603, 0.2568]}, "method": {"name": "HSE06 supercell at one k-point, with the atoms held where r²SCAN left them after a search in PBEsol, and corrected for its size", "program": "VASP 6.6.1, with our DFT code for the band gap and the permittivities, and pydefect 0.10.1 for the correction"}, "notes": ["Only the nearest neighbours are listed, so longer bonds may be left out.", "The remaining notes are on the crystal's structure and ground state.", "r²SCAN puts Cu's and Ag's filled d levels too high, so such a compound's gap is typically 0.6 to 1.1 eV too narrow, and can close."], "caution": "Some of these results are doubtful; see the notes after them.", "values": {"host_band_gap_eV": 1.13}, "structure": {"cell": {"a": 7.631, "b": 7.695, "c": 6.525, "beta": 125.21}, "sites": [["Cu", "2a", 0, 0, 0], ["Cu", "4b", 0.0215, 0.2646, 0.5257], ["P", "2a", 0.5215, 0, 0.0083], ["Se", "2a", 0.1551, 0, 0.7593], ["Se", "4b", 0.1388, 0.2603, 0.2568], ["S", "2a", 0.6315, 0, 0.7748]], "relaxed_in": "r²SCAN", "starting_structure": "a calculated one from the Open Quantum Materials Database"}, "ground_state": {"method": "r²SCAN", "program": "our DFT code", "energy_above_hull_meV_per_atom": 11, "magnetic_order": "none"}, "notes_on_the_results": {"notes": ["Charges from +1 to −1 were calculated, in a supercell of 48 atoms whose images lie 10.1 Å apart. There, at one mean-value k-point, away from Γ, VASP relaxed eleven defect structures with PBEsol, and then, with r²SCAN, the best at each charge that the defect held. A relaxation stops, often at its first step in the second functional, once it is predicted to gain under 4 meV more in the first or 8 meV in the second, and that gain is counted. One that runs out of steps may have up to 50 meV left. The size correction (after Kumagai and Oba) uses a static permittivity of 12.4 to 13.0 by axis, from our DFT code's perturbation theory with r²SCAN. That functional gives this crystal a direct gap of only 0.52 eV, so the permittivity is a rough one, from a coarse k-mesh that avoids the points of high symmetry. Of two sites it is on the one that is lowest at a charge of +1, by 0.25 eV in PBEsol. Its other charges were started only there, and on another site its levels may differ.", "VASP then ran HSE06 on two of the defect's structures and on the perfect cell, with the atoms held. Those are the states that were stable in r²SCAN or might become so, and the hybrid hasn't tested any other charge. The valence-band top is the perfect cell's highest level, moved by r²SCAN's step from its k-point to the true top, and the gap of 1.1 eV is HSE06's by our DFT code.", "As the Fermi level rises through the gap, the defect's charge seems to go from 0 to −1. (0/−1) isn't settled, and came out shallow: no deeper state of its hole was found, and a hydrogen-like model with a calculated band mass of 0.49 free-electron masses binds it by roughly 0.042 eV. No positive state was found to be stable in the gap.", "Counting from the valence-band top, the study from r²SCAN's energies, in the same gap, has (0/−1) shallow, about 0.042 eV from the valence-band top by a hydrogen-like model. Not all of that study's levels are settled.", "At a charge of −1, it has 3 Cu at 2.07 to 2.19 Å, where Se had 1 P at 2.27 Å and 3 Cu at 2.39 to 2.43 Å (of which 1 P is now 2.93 Å away), and lies 0.8 Å off the site.", "In HSE06 some of the charge is in a band at a charge of 0, so that state is left out.", "These further numbers aren't settled. A state at a charge of 0 isn't counted, since some of the charge is in a band. If it is counted, then by HSE06's own states, at 0 and −1, (0/−1) lies 0.27 eV above the valence-band top. The energy of so spread a hole depends on the cell. At its one k-point, the perfect crystal's highest filled level lies 0.22 eV below the valence-band top, and the hole gains up to 0.14 eV by exchange with itself.", "The study in r²SCAN has this doubt. By a count of its electrons it could be a donor, but no run at a positive charge gave a state that is counted. r²SCAN's valence band lies above HSE06's, and may cover a donor level. So any level near that band may be wrong, and a positive charge may be stable.", "The remaining notes are on the crystal's structure and ground state.", "The crystal lies 11 meV per atom above another structure of this formula, one from our own calculations in space group Pmn2_1."], "on_the_method": {"known_error": "Twenty donors' levels were 0.13 eV from measured ones on average, but the eight deeper than 0.1 eV were 0.3 off and the worst 1.2."}}, "run_times": {"this_property": ["Our DFT code, r²SCAN single point (8 atoms, 60 k-points): 7 s on 4 vCPUs (Intel Xeon 6975P-C).", "Our DFT code, HSE06 single point with band energies (8 atoms, 100 k-points, bands at 3 k-points): 86 s on 16 vCPUs (AMD EPYC).", "Our DFT code, r²SCAN single point with band energies (8 atoms, 128 k-points, bands at 4 k-points): 14 s on 4 vCPUs (AMD EPYC).", "Our DFT code, r²SCAN DFPT permittivity and Born charges with their ground state (8 atoms, 60 k-points): 2.8 min on 16 vCPUs (AMD EPYC).", "Our DFT code, r²SCAN DFPT Γ-point phonons with their ground state (8 atoms, 60 k-points): 11 min on 16 vCPUs (AMD EPYC).", "pydefect, finite-size charge corrections, 11 runs: 2 to 3 s each on 4 vCPUs (AMD EPYC), summing to 30 s.", "Its runs, timed or not, include those on the perfect crystal, and the semilocal search for the defect's structures."]}}